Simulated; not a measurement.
{"formula": "K2AgP", "space_group": "Cmcm", "property": "electronic permittivity and Born charges", "method": {"name": "HSE06 perturbation theory, with the ions held, on the structure from r²SCAN+rVV10", "program": "dft", "known_error": "In our tests of HSE06 on 19 crystals without moments, the electronic permittivity was typically 2% from the measured one, and at worst 35% too low."}, "notes": ["The indices and the reflectance, at normal incidence, hold well below the gap and above the vibrations, and the polarisability is by Clausius and Mossotti's relation. A single permittivity is a mean over directions, and the single index and the reflectance follow from the mean electronic permittivity. The principal indices are listed lowest first, and the birefringence is their spread.", "Tensors have x along a and y in the plane of a and b, and a Born tensor is that of the atom at its site's listed position, with a row for each direction of the field.", "The structure's stability wasn't tested in HSE06.", "The remaining notes are on the crystal's structure and ground state.", "The gap in r²SCAN+rVV10 is typically 20 to 30% too narrow, by our tests."], "caution": "Some of these results are doubtful; see the notes after them.", "structure": {"cell": {"a": 9.729, "b": 7.679, "c": 5.873}, "sites": [["K", "8g", 0.1704, 0.3605, 0.25], ["Ag", "4a", 0, 0, 0], ["P", "4c", 0, 0.7458, 0.25]], "relaxed_in": "r²SCAN+rVV10", "starting_structure": "a measured one from the Crystallography Open Database"}, "values": {"electronic_permittivity": 5.65, "refractive_index": 2.38, "principal_refractive_indices": [2.104, 2.387, 2.614], "birefringence": 0.509, "reflectance_below_the_gap": 0.166, "electronic_polarisability_Å3_per_formula_unit": 15.9, "electronic_permittivity_tensor": [[4.43, 0, 0], [0, 5.7, 0], [0, 0, 6.83]], "born_charges_e": [{"site": "K", "mean": 1.09, "tensor": [[1.14, 0.08, 0], [0.21, 1.12, 0], [0, 0, 1.0]]}, {"site": "Ag", "mean": 0.14, "tensor": [[-0.6, 0, 0], [0, 0.47, -0.66], [0, -1.24, 0.55]]}, {"site": "P", "mean": -2.31, "tensor": [[-1.68, 0, 0], [0, -2.71, 0], [0, 0, -2.55]]}]}, "ground_state": {"method": "r²SCAN+rVV10", "program": "dft", "energy_above_hull_meV_per_atom": 0, "magnetic_order": "none"}, "notes_on_the_results": {"notes": ["Where the gap without exact exchange is narrow or closed, as it is here, HSE06's electronic permittivity can be far off."]}, "run_times": {"this_property": ["HSE06 single point (8 atoms, 3×3×3 k-mesh): 8 s on 16 vCPUs (AMD EPYC).", "HSE06 DFPT permittivity and Born charges with their ground state (8 atoms, 3×3×3 k-mesh, 8×8×8 k-mesh for the field's response in a reduced basis, 10×10×10 k-mesh for the sum of the electric susceptibility, 2×2×2 k-mesh for the exact exchange in that response): 18 min on 16 vCPUs (AMD EPYC).", "Together these used 4.9 vCPU-hours."]}}